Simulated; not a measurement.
{"formula": "Na2Ni(PO4)F", "space_group": "P2_1/c", "property": "refractive index and optical absorption", "method": {"name": "r²SCAN+U by independent particles, moved to HSE06's gap, without excitons, local fields, phonons or spin–orbit coupling", "program": "dft", "known_error": "We have no test on magnets, and in our tests on 54 other crystals with direct gaps over 1.2 eV, it missed the refractive index measured below the gap by 3% on average."}, "notes": ["In a magnet one shift for all transitions is crude, and those within an ion's own shell, which colour many such crystals, are missing.", "The onsets share the error of HSE06's gap. In our tests on 44 magnetic insulators of 3d metals, HSE06 missed the measured gap, mostly an edge of absorption, by 0.7 eV on average, and was usually too wide.", "The remaining notes are on the crystal's structure and ground state.", "In our tests on oxides of divalent Mn or Ni, the gap in r²SCAN with a U was mostly too narrow, by up to 1.8 eV.", "r²SCAN+U can choose the wrong magnetic order, or give one to a crystal that really has none."], "caution": "The crystal's structure or ground state is in some doubt; see the notes after the results.", "structure": {"cell": {"a": 13.445, "b": 5.18, "c": 13.702, "beta": 120.53}, "sites": [["Na", "4e", 0.0818, 0.2282, 0.4129], ["Na", "4e", 0.1709, 0.737, 0.0806], ["Na", "4e", 0.3294, 0.2378, 0.6606], ["Na", "4e", 0.418, 0.74, 0.5811], ["Ni", "4e", 0.1769, 0.7141, 0.352], ["Ni", "4e", 0.3228, 0.2218, 0.9252], ["P", "4e", 0.0881, 0.1996, 0.177], ["P", "4e", 0.4116, 0.7066, 0.8383], ["O", "4e", 0.0418, 0.7368, 0.879], ["O", "4e", 0.1071, 0.5952, 0.7006], ["O", "4e", 0.132, 0.2141, 0.5993], ["O", "4e", 0.1533, 0.1588, 0.7929], ["O", "4e", 0.3454, 0.6491, 0.3875], ["O", "4e", 0.3678, 0.7122, 0.2162], ["O", "4e", 0.3935, 0.0881, 0.3449], ["O", "4e", 0.4587, 0.2288, 0.0886], ["F", "4e", 0.2477, 0.0046, 1], ["F", "4e", 0.2526, 0.5055, 0.9717]], "relaxed_in": "r²SCAN+U (U = 2.4 eV on Ni)", "starting_structure": "a measured one from the Crystallography Open Database"}, "values": {"refractive_index_at_long_wavelengths": 1.58, "electronic_permittivity": 2.51, "refractive_index_at_589_nm": 1.6, "refractive_index_at_589_nm_by_polarisation": {"along c": 1.59, "along b": 1.6, "perpendicular to the bc plane": 1.6}, "birefringence_at_long_wavelengths": 0.011, "birefringence_at_589_nm": 0.012, "abbe_number": 63, "onset_of_direct_absorption_at_1_per_μm_eV": 5.82, "onset_above_band_gap_eV": 0.22, "onset_of_direct_absorption_at_10_per_μm_eV": 6.11, "direct_absorption_at_589_nm_per_μm": 0, "efficiency_of_an_ideal_solar_cell_0.5_μm_thick_by_direct_absorption_percent": 0.0}, "ground_state": {"method": "r²SCAN+U", "program": "dft", "energy_above_hull_meV_per_atom": 0, "magnetic_order": "ferromagnetic", "kind_of_order_is_decided_in_this_method": false}, "notes_on_the_results": {"notes": ["Every transition is moved up by 1.23 eV, which makes the least direct gap 5.77 eV, as in HSE06. The band gap in HSE06 is 5.60 eV, and without a phonon or the flip of a spin nothing is absorbed between the two.", "The transition across r²SCAN+U's least direct gap, at Γ, is weak: its Kane energy 2|p|²/m is 0.02 eV, as a mean over polarisations. That is summed over the 4 transitions within about 0.03 eV of the lowest. The first transition at that point whose mean Kane energy is 1 eV or more lies 0.93 eV higher.", "The polarisations' onsets lie close together: their spread, from where one reaches 1 per μm to where all do, is 0.07 eV.", "Up to 13 eV, the mean ε₂, smoothed by 0.1 eV, has peaks of 0.81 at 6.6 eV and 2.3 at 11.8 eV.", "The remaining notes are on the crystal's structure and ground state.", "The magnetic order is undecided, since the lowest states are too close to rank with confidence.", "The gap depends on the order: in r²SCAN+U and on the same k-points, another state, with opposed spins and no net moment, has a gap that is 0.09 eV wider."]}, "run_times": {"this_property": ["HSE06 single point with band energies (72 atoms, 8 k-points, bands at 1 k-point, spin-polarised): 2.2 min on 32 vCPUs (Intel Xeon).", "r²SCAN+U single point with independent-particle optics (72 atoms, 63 k-points, 524 bands, k·p interpolation between the k-points, spin-polarised): 6.8 min on 16 vCPUs (Intel Xeon).", "r²SCAN+U single point with independent-particle optics (72 atoms, 63 k-points, 1 k-point for the optics, 163 empty bands, spin-polarised): 7.8 min on 16 vCPUs (Intel Xeon).", "Together these used 5.1 vCPU-hours."]}}